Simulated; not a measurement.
{"formula": "LiO3", "space_group": "Imm2", "property": "a calculation that gave no result", "of": {"calculation": "magnetocrystalline anisotropy", "settings": {"functional": "r2SCAN", "self-consistent": false}}, "method": {"name": "magnetocrystalline anisotropy, for the crystal as relaxed in r²SCAN", "program": "dft"}, "notes": ["The remaining notes are on the crystal's structure and ground state.", "r²SCAN can choose the wrong magnetic order, or give one to a crystal that really has none."], "caution": "The crystal's structure or ground state is in some doubt; see the notes after the results.", "structure": {"cell": {"a": 2.898, "b": 4.953, "c": 5.413}, "sites": [["Li", "2a", 0, 0, 0], ["O", "2a", 0, 0, 0.5024], ["O", "4d", 0, 0.2231, 0.6422]], "relaxed_in": "r²SCAN", "starting_structure": "a calculated one from the Open Quantum Materials Database"}, "ground_state": {"method": "r²SCAN", "program": "dft", "energy_above_hull_meV_per_atom": 118, "magnetic_order": "antiferromagnetic"}, "notes_on_the_results": {"notes": ["The anisotropy is not settled, since second variation couldn't be solved, and self-consistent runs alone aren't made for an order of so low a symmetry. The finest k-mesh has 144 points, with a smearing of 0.05 eV.", "The remaining notes are on the crystal's structure and ground state.", "Where a spin is spread over several atoms, as here, the gap in r²SCAN was typically about half of HSE06's in our tests."]}, "run_times": {"this_calculation": ["r²SCAN single point with force-theorem magnetic anisotropy, stopped by an error (8 atoms, 144 k-points, spin-polarised): 13 s on 16 vCPUs (AMD EPYC).", "r²SCAN single point (8 atoms, 144 k-points, spin-polarised): 7 s on 4 vCPUs (AMD EPYC).", "pymatgen, Ewald sums of magnetic dipoles: 1 s on 4 vCPUs (Intel Xeon).", "Together these used 4.0 vCPU-minutes."]}}